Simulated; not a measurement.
{"formula": "CsEuAsS3", "space_group": "P2_1/c", "property": "orbital make-up of the electronic states", "method": {"name": "r²SCAN+rVV10, with Löwdin's projections of the states", "program": "our DFT code", "known_error": "In our tests on 61 crystals, our DFT code and VASP agreed within 0.05 eV on a centre and 1 point on a share nine times in ten, but another choice of orbitals often changes a share by 10 to 60% of itself, and typically moves a centre by 0.1 eV, or by 0.3 for an early metal's d and 0.7 for a metal's p."}, "notes": ["Our DFT code projects the states on free atoms' orbitals, made orthogonal by Löwdin's method, and our own script averages over energy, so counts and shares are approximate.", "A shell's centre is the mean energy of the middle 80% of its filled states, over all its element's atoms, and its marks are the means around their 10% and 90% points. Its count includes its share of the bonds, so a formally empty shell has one too.", "Energies are from the valence-band top, and states are counted down to −12 eV, or −17 for Cs 5p, Eu 5d, As 4s, As 4p and S 3p. A shell may have gaps between its marks, so its centre is a mean and needn't be a level. Weight in a distant band can pull a mark far out, and the centre too.", "The shares of the highest filled and the lowest empty state are means over any states that are degenerate with them. Those within 0.3 eV can differ, since a flatter band nearby can outweigh that state.", "The rest of the states lies in shells that aren't named, such as most elements' outer s, or in no orbital, as between the atoms. Most metals' empty p shells aren't projected on, so their neighbours' counts and shares take in part of that weight.", "The empty d shell of Cs isn't projected on, so the other atoms' shares take in part of that weight.", "The d shell of Eu is wide enough to take in part of the neighbours' states, so its weight in the filled states can be too high.", "These states are calculated without spin–orbit coupling, which would split Cs 5p and Eu 4f.", "The remaining notes are on the crystal's structure and ground state.", "r²SCAN can make the volume of a compound of divalent Eu 5% too small.", "r²SCAN puts europium's filled 4f states too high, so the real gap may be much wider than r²SCAN's.", "r²SCAN+rVV10 can choose the wrong magnetic order, or give one to a crystal that really has none."], "caution": "The crystal's structure or ground state is in some doubt; see the notes after the results.", "structure": {"cell": {"a": 9.391, "b": 8.35, "c": 8.78, "beta": 104.39}, "sites": [["Cs", "4e", 0.0907, 0.0735, 0.2234], ["Eu", "4e", 0.4388, 0.7199, 0.464], ["As", "4e", 0.2868, 0.0481, 0.6508], ["S", "4e", 0.1819, 0.6893, 0.0771], ["S", "4e", 0.2657, 0.0805, 0.898], ["S", "4e", 0.4697, 0.0219, 0.2845]], "relaxed_in": "r²SCAN+rVV10", "starting_structure": "a measured one from the Crystallography Open Database"}, "values": {"filled_shells": {"Cs 5p": {"electrons_per_atom": 6.0, "centre_eV": -9.83, "lower_mark_eV": -10.2, "upper_mark_eV": -9.4}, "Eu 5d": {"electrons_per_atom": 1.3, "centre_eV": null, "lower_mark_eV": null, "upper_mark_eV": -2.7}, "Eu 4f": {"electrons_per_atom": 6.9, "centre_eV": -0.11, "lower_mark_eV": -0.2, "upper_mark_eV": 0.0}, "As 4s": {"electrons_per_atom": 1.7, "centre_eV": -12.38, "lower_mark_eV": -16.3, "upper_mark_eV": -5.0}, "As 4p": {"electrons_per_atom": 2.8, "centre_eV": null, "lower_mark_eV": null, "upper_mark_eV": -3.0}, "S 3p": {"electrons_per_atom": 4.7, "centre_eV": -3.98, "lower_mark_eV": -6.6, "upper_mark_eV": -2.6}}, "shares_within_0.3_eV_of_the_valence_band_top_percent": {"Eu 4f": 97, "S 3p": 1, "Eu 5d": 1}, "shares_within_0.3_eV_of_the_conduction_band_bottom_percent": {"S 3p": 27, "As 4p": 24, "Eu 5d": 21, "As 4s": 9, "Eu 4f": 4, "the rest": 16}, "shares_of_the_highest_filled_state_percent": {"Eu 4f": 96, "S 3p": 3}, "shares_of_the_lowest_empty_state_percent": {"Eu 5d": 29, "S 3p": 24, "As 4p": 18, "Eu 4f": 9, "As 4s": 8, "the rest": 13}, "other_spins_edge_below_the_valence_band_top_eV": 2.04, "other_spins_edge_above_the_conduction_band_bottom_eV": 0.08, "top_and_bottom_have_opposite_spins": false}, "ground_state": {"method": "r²SCAN+rVV10", "program": "our DFT code", "energy_above_hull_meV_per_atom": 12, "magnetic_order": "ferromagnetic", "kind_of_order_is_decided_in_this_method": false}, "notes_on_the_results": {"notes": ["Part of Eu 5d lies far down, among the s bands, which pull its lower mark down to −14.6 eV, and can pull its centre too, which comes out at −6.15 eV, so neither is given as a value.", "Part of As 4p lies far down, among the s bands, which pull its lower mark down to −13.8 eV, and can pull its centre too, which comes out at −6.36 eV, so neither is given as a value.", "The highest energy at which Cs 5p holds most of the states is −9.54 eV, and the next band begins 3.10 eV above that.", "The remaining notes are on the crystal's structure and ground state.", "The magnetic order is undecided, since the lowest states are too close to rank with confidence."]}, "run_times": {"this_property": ["Our DFT code, r²SCAN+rVV10 single point with density of states (24 atoms, 4×4×4 k-mesh, 294-point k-mesh for the density of states, spin-polarised): 4.6 min on 16 vCPUs (AMD EPYC)."]}}